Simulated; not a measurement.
{"formula": "CrGe2F6", "space_group": "C2/c", "property": "magnetic ground state among collinear orders", "method": {"name": "r²SCAN+U+rVV10 (U = 1 eV on Cr)", "program": "dft", "known_error": "On oxides and halides with a U in our tests, it told rightly whether a magnet has a net moment or is an antiferromagnet in 158 of 184, missed measured ordered moments by 0.3 μB on average, and gave an order to 10 of 11 that really have none. Its competing phases and elements may have used any of our builds. Put on one zero, their energies agreed within 0.13 meV per atom in nine of ten, but about one magnetic run in fifty ended in another state."}, "notes": ["The moments are spins alone, and a site's is that within a sphere whose radius is about 0.4 of its atom's shortest bond.", "In our tests on five chlorides and bromides, the gap in r²SCAN with a U was up to 1.5 eV too narrow. We have tested no fluoride, whose gap may be several eV too narrow."], "caution": "Some of these results are doubtful; see the notes after them.", "structure": {"cell": {"a": 10.128, "b": 12.084, "c": 5.522, "beta": 119.03}, "sites": [["Cr", "4e", 0, 0.0907, 0.25], ["Ge", "8f", 0.175, 0.3829, 0.6702], ["F", "8f", 0.1126, 0.0788, 0.0401], ["F", "8f", 0.1415, 0.4806, 0.0147], ["F", "8f", 0.2066, 0.1424, 0.5223]], "relaxed_in": "r²SCAN+U+rVV10 (U = 1 eV on Cr)", "starting_structure": "a calculated one from the Alexandria database"}, "values": {"magnetic_order": "antiferromagnetic", "kind_of_order_is_decided_in_this_method": true, "net_moment_μB_per_formula_unit": 0.0, "site_moments_μB": {"Cr": [3.09, -3.09]}, "list_of_orders": [{"order": "the ground state's order (spins opposed in none of the Cr–Cr pairs at 3.53 Å and all at 5.88 Å)", "energy_meV_per_magnetic_atom": -0.8}, {"order": "spins opposed in none of the Cr–Cr pairs at 3.53 Å and half at 5.88 Å", "energy_meV_per_magnetic_atom": -0.4}, {"order": "parallel spins", "energy_meV_per_magnetic_atom": 0}, {"order": "spins opposed in half of the Cr–Cr pairs at 3.53 Å and all at 5.88 Å", "energy_meV_per_magnetic_atom": 1.8}, {"order": "spins opposed in all of the Cr–Cr pairs at 3.53 Å and all at 5.88 Å", "energy_meV_per_magnetic_atom": 4.4}]}, "ground_state": {"method": "r²SCAN+U+rVV10", "program": "dft", "energy_above_hull_meV_per_atom": 202}, "notes_on_the_results": {"notes": ["By their coarse meshes of k-points, the list's energies can be several meV off.", "In a separate calculation of its elastic constants at 0 K, a strain lowered the structure's energy, so it came out mechanically unstable. These values are for it undistorted.", "Another structure of this formula, one from Alexandria in space group P-1, lies 71 meV per atom below the crystal.", "Spins are parallel out to 5.52 Å, and opposed in all of the Cr–Cr pairs at 5.88 Å and in all at 7.85 Å. The spins form alternating (100) layers, 4.4 Å apart.", "This is the lowest state found from 14 collinear starts. The list's distances and energies, per Cr, are from rougher runs with fewer k-points, on the structure relaxed from parallel spins. With the full k-points, and relaxed only where that promised a gain, this state lies 0.8 meV per Cr below parallel spins. Relaxing this order promised next to no gain, so its structure is the one to which the parallel start relaxed. The list leaves out further states, from +2.2 up.", "The electrons with a U may settle in several states, and this is the lowest that a search found in this cell."]}}